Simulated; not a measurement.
{"formula": "MoO3", "space_group": "P2_1/c", "property": "relaxed structure and formation energy", "method": {"name": "r²SCAN", "program": "dft", "known_error": "On oxides and halides in our tests, it missed measured formation enthalpies by 0.07 eV per atom and volumes by 1% on average. Its competing phases and elements may have used any of our builds. Put on one zero, their energies agreed within 0.13 meV per atom in nine of ten, but about one magnetic run in fifty ended in another state."}, "notes": ["DFT took every step of the relaxation. No distortion of lower symmetry was looked for, except any that an order of spins or orbitals brings, so the crystal may be unstable against one.", "The hull is built from a list of measured and predicted phases of these elements, in the same method. Most of those were relaxed by a learned potential and then loosely by DFT, which in a few left the potential's cell as it was.", "In our tests the cohesive energies of 22 transition metals missed by 0.4 eV per atom on average, and a compound carries its elements' errors in proportion.", "A label such as O1 counts that element's sites, in the structure's order.", "A crystal with this formula and space group has been made, but this one began from another, predicted structure, and needn't have the same arrangement of atoms.", "The formation energy is relative to bcc Mo and O₂ molecules.", "The gap in r²SCAN is typically 20 to 30% too narrow, by our tests."], "structure": {"cell": {"a": 5.53, "b": 5.484, "c": 7.183, "beta": 91.26}, "sites": [["Mo", "4e", 0.2437, 0.1665, 0.2411], ["O", "4e", 0.0238, 0.505, 0.2846], ["O", "4e", 0.2537, 0.1884, 0.5033], ["O", "4e", 0.4597, 0.5574, 0.7151]], "relaxed_in": "r²SCAN", "before_relaxation": {"source": "a guess, made by putting other elements into another crystal's structure, and relaxing or resizing it with learned potentials", "space_group": "P2_1/c", "cell": {"a": 5.425, "b": 5.41, "c": 7.45, "beta": 90.41}, "sites": [["Mo", "4e", 0.2453, 0.1883, 0.2195], ["O", "4e", 0.0225, 0.5093, 0.2853], ["O", "4e", 0.2519, 0.1915, 0.4983], ["O", "4e", 0.4751, 0.536, 0.7142]]}}, "values": {"formation_energy_eV_per_atom": -2.068, "energy_above_hull_meV_per_atom": 0, "cohesive_energy_eV_per_atom": 5.61, "band_gap_eV": 2.15, "gap_is_direct": true, "least_direct_gap_eV": 2.15, "density_g_per_cm3": 4.39, "volume_Å3_per_atom": 13.61, "magnetic_order": "none", "dimensions_of_bonding": 3, "is_polar": false, "nearest_neighbours_Å": {"Mo–O": 1.73}, "neighbours": {"Mo": "6 O (2 at 1.73, 2 at 1.89 and 2 at 2.25 Å) [MoO₆ octahedron, uneven bonds, angles 79 to 103°]", "O1": "2 Mo at 1.73 and 2.25 Å (151° apart)", "O2": "2 Mo at 1.89 Å (158° apart)", "O3": "2 Mo at 1.73 and 2.25 Å (165° apart)"}, "shortest_distances_of_other_pairs_Å": {"Mo–Mo": 3.71}, "lowest_mixture_of_other_formulas": [{"formula": "Mo9O26", "space_group": "P2/c", "share_of_atoms": 0.972, "formation_energy_eV_per_atom": -2.093, "structure_is_from": "the Materials Project"}, {"formula": "O2", "space_group": "C2/m", "share_of_atoms": 0.028, "formation_energy_eV_per_atom": -0.028, "structure_is_from": "the Materials Project"}], "energy_above_that_mixture_meV_per_atom": -32}, "measured": ["Measured on MoO3 (orthorhombic alpha-MoO3, Pnma): band gap 3.2 eV.", "Measured on MoO3 (Pnma): band gap 3.1 eV (n-type).", "Measured on MoO3 (rhombic, Pnma): cohesive energy 5.5367 eV per atom (0 K).", "Measured on MoO3 (Pnma): density 4.69 g/cm³ (298 K).", "Measured on MoO3 (orthorhombic, Pnma): density 4.692 g/cm³.", "Measured on MoO3 (orthorhombic layer structure, Pbnm, Pnma): density 4.709 g/cm³ (298 K, from lattice parameters).", "Measured on MoO3 (orthorhombic, Pnma): formation enthalpy -745.17 kJ/mol (298.15 K, combustion calorimetry).", "Measured on MoO3 (orthorhombic MoO3 type, Pnma): formation enthalpy -180.3 kcal/mol (298 K).", "Measured on MoO3 (MoO3 type, Pnma): formation enthalpy -745.6 kJ/mol (298 K).", "Measured on MoO3 (orthorhombic alpha-MoO3, Pnma): smallest direct gap 3.2 eV (nanostructure, diffuse reflectance spectroscopy).", "Measured on MoO3 (Pnma): volume 12.68 Å³/atom (293 K, diffraction).", "Measured on MoO3 (Pnma): volume 12.69 Å³/atom (diffraction)."], "notes_on_the_results": {"notes": ["Through its 6 O, Mo shares corners with 6 Mo (Mo–O–Mo 151 to 165°).", "Another structure of this formula, one built by analogy with a form of WO₃, in space group P-1, lies 2 meV per atom below the crystal, which counts as a tie, and its volume is about 2% smaller.", "Another structure of this formula, a measured one (COD 9014987) in space group Pnma, lies 27 meV per atom above the crystal.", "No moments survive from a start with parallel spins.", "The band gap is direct, at Γ."]}, "run_times": {"relaxation_and_ground_state": ["The learned potential PET-MAD, first guess at the structure, which DFT may not use (16 atoms): 11 s on 4 vCPUs (AMD EPYC).", "r²SCAN single point, 2 runs (16 atoms, 48 k-points, spin-polarised): 9 to 10 s each on 4 vCPUs (AMD EPYC).", "r²SCAN single point, 2 runs (16 atoms, 200 k-points): 8 to 9 s each on 16 vCPUs (AMD EPYC).", "r²SCAN relaxation, 2 runs (16 atoms, 48 k-points): 5 s (3 steps) and 9 s (8 steps) on 16 vCPUs (AMD EPYC).", "r²SCAN relaxation (16 atoms, 36 k-points, 9 steps): 14 s on 4 vCPUs (AMD EPYC).", "r²SCAN single point with band energies (16 atoms, 48 k-points, bands at 102 k-points): 5 s on 16 vCPUs (AMD EPYC).", "r²SCAN single point with band energies (16 atoms, 48 k-points, bands at 29 k-points): 12 s on 4 vCPUs (AMD EPYC).", "Together these used 13 vCPU-minutes."]}}